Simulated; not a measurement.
{"formula": "HfO2", "space_group": "P4_2/nmc", "property": "surface energy and band edges", "of": {"face": "(0 0 1)", "termination": "O, with Hf at 1.02 Å beneath it as cut"}, "method": {"name": "r²SCAN on a slab, with HSE06 for the band edges that are marked so", "program": "dft", "known_error": "In our tests on ten faces, ionisation energies were on average 0.4 eV off in HSE06 and 0.8 in r²SCAN, and up to 1.1 and 1.7 too low (MgO), and seven faces' affinities 0.3 and 0.4 eV off on average, and up to 0.9 and 1.2; the surface energy is untested."}, "notes": ["The band edges are the crystal's own, and leave out the face's states in the gap.", "The cut breaks 31.3 Hf–O (2.39 Å) bonds per nm², for the two new faces together.", "The slab is bare and stoichiometric. A learned potential (PET-OMat) chose its cut and starting positions, from which r²SCAN relaxed it, with its middle held. A reconstruction may have been missed.", "The values leave out spin–orbit coupling.", "The remaining notes are on the crystal's structure and ground state.", "The gap in r²SCAN is typically 20 to 30% too narrow, by our tests."], "caution": "Some of these results are doubtful; see the notes after them.", "values": {"surface_energy_J_per_m2": 1.43, "ionisation_energy_eV": 8.31, "electron_affinity_eV": 3.04, "ionisation_energy_hse06_eV": 9.03, "electron_affinity_hse06_eV": 2.66, "gap_at_face_eV": 4.59, "filled_surface_states_above_valence_top_eV": 0.68, "tensile_surface_stress_averaged_over_directions_N_per_m": 0.3, "outer_atoms_move_out_from_slab_middle_A": {"O": 0.02}}, "measured": ["Measured on HfO2 (phase not stated): electron affinity 2.7 eV.", "Measured on HfO2 (phase not stated): electron affinity 2.5 eV."], "structure": {"origin_choice": 2, "cell": {"a": 3.577, "c": 5.202}, "sites": [["Hf", "2a", 0.75, 0.25, 0.75], ["O", "4d", 0.25, 0.25, 0.0539]], "relaxed_in": "r²SCAN", "starting_structure": "a calculated one from the Materials Project", "slab": {"atoms": 24, "thickness_A": 20.8, "surface_cell": {"a": 3.58, "b": 3.58, "gamma": 90.0}}}, "ground_state": {"method": "r²SCAN", "program": "dft", "energy_above_hull_meV_per_atom": 48, "magnetic_order": "none"}, "notes_on_the_results": {"notes": ["The surface stress isn't converged with thickness: a thinner slab gives 0.0 N/m.", "The remaining notes are on the crystal's structure and ground state.", "The crystal lies 48 meV per atom above another structure of this formula, a measured one (COD 1528988) in space group P2_1/c."]}, "run_times": {"this_property": ["The learned potential PET-OMat, screening and relaxations of candidate slabs, 3 runs (at most 128 atoms): from 65 s (1 face) to 6.9 min (12 faces) on 16 vCPUs, summing to 9.8 min.", "r²SCAN relaxation in a fixed cell, 8 runs (cell with vacuum): from 24 s (24 atoms, 20 k-points, 5 steps) to 14 min (72 atoms, 10 k-points, 12 steps) on 16 vCPUs, summing to 41 min.", "r²SCAN single point, 11 runs: from 5 s (6 atoms, 180 k-points) to 2.3 min (60 atoms, 4 k-points, cell with vacuum) on 4 vCPUs, summing to 7.6 min.", "r²SCAN single point, 5 runs (cell with vacuum): from 13 s (24 atoms, 36 k-points) to 2.0 min (84 atoms, 12 k-points) on 16 vCPUs, summing to 4.9 min.", "r²SCAN single point with band energies, 4 runs (cell with vacuum): from 32 s (36 atoms, 24 k-points, bands at 37 k-points) to 7.5 min (72 atoms, 12 k-points, bands at 23 k-points) on 16 vCPUs (AMD EPYC), summing to 14 min.", "r²SCAN single point with band energies, 2 runs (6 atoms, bands at 1 k-point): 1 s (108 k-points) and 3 s (72 k-points) on 4 vCPUs.", "HSE06 single point with band energies (6 atoms, 72 k-points, bands at 3 k-points): 8 s on 16 vCPUs (AMD EPYC).", "HSE06 single point, 4 runs (cell with vacuum): from 78 s (24 atoms, 12 k-points) to 71 min (60 atoms, 4 k-points) on 16 vCPUs, summing to 2.0 h.", "Together these used 51 vCPU-hours.", "These runs were for 4 cuts of its faces together."]}}